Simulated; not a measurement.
{"material": "amorphous SiO₂/largely crystalline HfO₂ with an oxide layer of 50% Tl and 50% Y", "family": "dipole layers between amorphous silica and largely crystalline hafnia", "design": {"dopant": "Y", "codopant": "Tl", "share": 50}, "added_cations_1e14_per_cm2": {"Tl": 3.63, "Y": 3.63}, "method": "Learned potentials made this structure. NEP89 quenched the two films, and PET-MAD relaxed them, and then, with every mass set to 25 u, melted the middle of the stack at 5000 K, held it at 3200 K for 4.5 ps, cooled it to 1400 K in 9 ps and then to 100 K, and relaxed it. r²SCAN at 500 eV (PAW, Γ point, dipole correction) then relaxed it for up to 12 steps, towards 0.12 eV/Å. Atoms tagged 0 stayed where the potentials put them, and those tagged 2 moved as one body. The undoped stacks' and crystalline oxides' values were calculated beforehand in the DFT code, with the same PAW files. A threshold shift is the vacuum step of a blank, which is the same stack with a layer of HfO₂, less this stack's.", "check_against_measurements": "This method missed its check: for six elements, differences between mean shifts were 0.32 V off, where 0.25 was allowed and predicting no change gives 0.44. That supports a large change's direction, and not its size. The other quantities are unchecked. No measured shift was compared for Tl. Measured with Y alone, in other stacks: −0.14 V for 0.1 nm of its oxide, and −0.22 V for 0.7 nm (Zheng et al., IEEE Transactions on Electron Devices, 2022).", "limits": "There is no silicon channel, gate metal or fixed charge, and the layer was put at the interface by hand. The potentials have no explicit long-range electrostatics. PET-MAD's energies favour large dipoles more than r²SCAN's do, so it probably exaggerates differences between layers. The slab's free faces can set its gap. The melt's height is fixed by an assumed volume for each oxide, which the added thickness mostly repeats.", "note": "This is one small glass. Its step scatters from glass to glass by 0.6 to 1.2 V, depending on the layer, so only the mean of many is a prediction. A state's shares are as the DFT code divides it among the atoms, and another division would give other shares.", "zero_of_the_shifts": "The blank only adds HfO₂ to HfO₂, which should shift nothing, yet its vacuum step lies 0.26 ± 0.05 V from that of the stack with no layer, for an unknown cause. So the zero of these shifts is unsure by about that much, and those from the blank were mostly more negative than the measured ones.", "threshold_shift_of_all_cells_V": {"mean": -0.823, "standard_error": 0.08, "cells": 124, "mean_from_the_stack_with_no_layer": -0.56}, "r2SCAN": {"vacuum_step_hafnia_less_silica_eV": -1.516, "slab_gap_eV": 3.712, "highest_filled_state_shares": {"Si": 0.03, "O": 0.6, "Hf": 0.0, "Tl": 0.36, "Y": 0.0}, "lowest_empty_state_shares": {"Si": 0.0, "O": 0.39, "Hf": 0.61, "Tl": 0.0, "Y": 0.0}, "threshold_shift_V": -0.268, "largest_force_left_eV_per_angstrom": 0.109, "dopants": {"Tl": {"effective_coordination_number": 2.73, "oxygen_bond_angstrom": 2.579, "share_of_its_oxygens_on_Si": 0.75, "share_of_its_oxygens_on_Hf": 0.33}, "Y": {"effective_coordination_number": 5.58, "oxygen_bond_angstrom": 2.289, "share_of_its_oxygens_on_Si": 0.74, "share_of_its_oxygens_on_Hf": 0.42}}, "Si_O_Si_bridges": 40, "oxygens_on_one_Si": 16, "O_O_bonds": 0}, "structure_from_the_learned_potentials": {"cell_angstrom": [10.5, 10.5, 29.0], "elements": "Si Si Si O O Si O Si O O O O O Si O Si O Si O O O Si O O Si O O O O O Si Si Si O Si Si O Si O O O O Si O Si O O O O O Si Si O O O Si Si O O O Si O O Si O O O O O O O O O O Hf O Hf Hf Hf O O Hf O O O O O O Hf Hf O Hf Hf O O Hf Hf O O Hf Hf Hf O O O Hf O Hf O Hf Hf O O O O O Hf O O Hf O O O O O O O O O O Hf O O O O O Hf O O Hf O O O Hf O O Tl O Y O O Tl Y Y O Y O Tl O Tl", "tags": "0111111110000101010111011111001000110011111001111100000000010000100101112111222211211221122121221212212121112212111211221111212112112221212222211111111111111111", "positions_angstrom": [[6.223, 4.49, 6.541], [6.554, 4.632, 9.516], [8.321, 2.548, 10.598], [3.024, 5.341, 14.132], [5.898, 6.101, 13.62], [1.474, 6.161, 10.384], [0.968, 4.984, 9.421], [1.336, 8.942, 15.016], [1.797, 7.573, 14.142], [4.187, 0.811, 5.89], [7.568, 8.087, 5.992], [6.368, 3.982, 8.068], [7.666, 4.291, 5.793], [5.478, 7.449, 12.749], [9.73, 7.758, 7.473], [3.128, 0.47, 11.462], [4.166, 2.169, 8.084], [6.715, 2.702, 16.391], [9.373, 4.705, 7.727], [8.407, 1.902, 12.052], [4.029, 0.376, 12.886], [3.347, 0.682, 14.399], [4.89, 8.663, 6.345], [2.794, 0.332, 18.155], [8.636, 8.859, 14.921], [5.263, 5.64, 9.732], [7.535, 4.135, 16.595], [6.945, 10.253, 10.876], [3.679, 10.112, 8.184], [10.27, 10.38, 7.2], [7.42, 0.084, 9.386], [9.988, 9.17, 8.214], [6.169, 7.696, 6.801], [6.127, 0.39, 8.366], [6.314, 6.94, 9.776], [2.641, 6.497, 13.103], [9.416, 6.224, 5.443], [9.2, 7.764, 5.938], [9.615, 3.44, 10.092], [1.883, 5.682, 11.895], [5.879, 8.738, 13.6], [0.564, 7.503, 10.786], [1.761, 8.46, 10.08], [8.571, 9.499, 8.891], [10.389, 3.931, 8.74], [6.156, 7.585, 11.241], [8.248, 1.485, 9.378], [7.616, 5.904, 9.707], [2.627, 7.11, 9.679], [10.256, 9.027, 15.124], [9.216, 4.729, 6.097], [3.746, 9.859, 6.564], [6.428, 7.874, 8.424], [5.076, 3.48, 5.935], [2.205, 9.547, 6.023], [0.645, 10.102, 5.867], [0.906, 2.618, 6.198], [0.977, 9.071, 8.834], [0.717, 1.18, 5.395], [1.909, 1.451, 11.555], [3.995, 2.358, 6.464], [5.842, 6.102, 6.502], [2.51, 2.918, 6.072], [4.596, 0.791, 8.846], [4.32, 0.889, 10.419], [0.59, 2.769, 7.818], [10.373, 3.712, 5.521], [1.951, 10.291, 14.382], [10.183, 8.895, 5.172], [1.852, 8.732, 16.565], [6.957, 3.492, 10.575], [3.853, 7.341, 12.496], [9.83, 4.55, 22.006], [6.088, 10.333, 18.322], [8.088, 4.563, 18.578], [3.091, 3.462, 18.604], [1.081, 0.415, 22.299], [6.33, 8.323, 23.396], [2.826, 3.076, 23.398], [6.33, 9.797, 22.006], [6.088, 3.696, 19.111], [9.852, 1.999, 19.646], [6.329, 1.824, 21.813], [1.051, 0.534, 20.097], [9.944, 0.675, 18.023], [4.578, 1.78, 23.771], [1.08, 1.785, 23.771], [4.6, 1.134, 20.158], [6.478, 1.768, 19.577], [9.83, 3.078, 23.398], [2.831, 9.8, 22.012], [9.726, 7.312, 19.623], [6.327, 3.075, 23.398], [9.794, 8.678, 18.095], [1.08, 7.033, 23.772], [9.833, 8.327, 23.4], [4.433, 9.777, 17.384], [2.83, 1.827, 21.812], [8.137, 0.579, 20.05], [4.58, 0.413, 22.298], [4.577, 5.661, 22.291], [8.151, 10.003, 18.098], [6.333, 7.073, 21.809], [4.6, 5.879, 20.156], [8.076, 1.78, 23.769], [0.959, 9.83, 18.288], [6.432, 6.177, 18.054], [2.738, 1.798, 19.673], [8.081, 7.03, 23.765], [1.079, 5.666, 22.295], [6.211, 7.287, 19.697], [1.076, 4.227, 23.824], [9.755, 5.876, 18.301], [9.856, 3.434, 18.144], [1.064, 3.056, 19.924], [4.578, 4.221, 23.819], [1.071, 4.612, 18.511], [1.081, 5.915, 20.173], [9.836, 1.829, 21.814], [2.83, 8.325, 23.398], [1.249, 8.383, 19.624], [8.28, 7.303, 14.686], [4.449, 8.381, 19.261], [8.202, 3.098, 19.995], [8.078, 4.222, 23.82], [8.016, 5.973, 20.181], [9.832, 9.8, 22.011], [4.573, 8.058, 16.469], [7.831, 8.446, 19.485], [6.329, 4.547, 22.006], [2.891, 7.205, 19.79], [6.508, 2.37, 14.8], [4.581, 7.028, 23.764], [2.828, 7.076, 21.811], [9.84, 7.079, 21.812], [5.136, 3.011, 16.812], [8.078, 5.662, 22.293], [2.857, 6.016, 18.223], [2.827, 4.549, 22.009], [8.079, 0.411, 22.298], [4.582, 9.47, 23.823], [8.078, 9.472, 23.824], [1.082, 9.475, 23.828], [4.657, 4.651, 18.123], [7.742, 9.193, 16.28], [7.411, 1.716, 17.514], [8.4, 5.621, 12.904], [2.565, 9.485, 11.008], [6.309, 6.99, 15.758], [8.35, 9.969, 13.795], [4.306, 0.205, 15.597], [0.989, 3.158, 12.785], [4.585, 3.778, 14.73], [2.68, 6.444, 16.1], [4.624, 5.397, 16.216], [6.619, 0.299, 12.924], [3.071, 2.265, 14.44], [9.995, 10.409, 11.888], [1.306, 4.794, 16.544], [10.078, 3.117, 15.714]]}, "structure_after_r2SCAN": {"cell_angstrom": [10.5, 10.5, 29.0], "elements": "Si Si Si O O Si O Si O O O O O Si O Si O Si O O O Si O O Si O O O O O Si Si Si O Si Si O Si O O O O Si O Si O O O O O Si Si O O O Si Si O O O Si O O Si O O O O O O O O O O Hf O Hf Hf Hf O O Hf O O O O O O Hf Hf O Hf Hf O O Hf Hf O O Hf Hf Hf O O O Hf O Hf O Hf Hf O O O O O Hf O O Hf O O O O O O O O O O Hf O O O O O Hf O O Hf O O O Hf O O Tl O Y O O Tl Y Y O Y O Tl O Tl", "tags": "0111111110000101010111011111001000110011111001111100000000010000100101112111222211211221122121221212212121112212111211221111212112112221212222211111111111111111", "positions_angstrom": [[6.223, 4.49, 6.541], [6.647, 4.605, 9.507], [8.386, 2.507, 10.587], [3.485, 5.119, 13.79], [6.292, 5.785, 13.36], [1.687, 6.095, 10.206], [1.04, 4.938, 9.33], [1.775, 8.681, 14.805], [2.258, 7.378, 13.863], [4.187, 0.811, 5.89], [7.568, 8.087, 5.992], [6.368, 3.982, 8.068], [7.666, 4.291, 5.793], [5.906, 7.214, 12.631], [9.73, 7.758, 7.473], [3.312, 0.266, 11.48], [4.166, 2.169, 8.084], [7.169, 2.32, 16.064], [9.373, 4.705, 7.727], [8.554, 1.821, 12.005], [4.344, 0.047, 12.778], [3.789, 0.473, 14.305], [4.89, 8.663, 6.345], [3.235, -0.04, 17.849], [9.085, 8.554, 14.633], [5.422, 5.662, 9.837], [8.053, 3.713, 16.234], [6.944, 10.278, 10.856], [3.679, 10.112, 8.184], [10.27, 10.38, 7.2], [7.424, 0.101, 9.374], [9.988, 9.17, 8.214], [6.169, 7.696, 6.801], [6.127, 0.39, 8.366], [6.526, 6.913, 9.731], [3.097, 6.326, 12.819], [9.416, 6.224, 5.443], [9.2, 7.764, 5.938], [9.663, 3.428, 10.093], [2.314, 5.567, 11.605], [6.274, 8.374, 13.667], [0.781, 7.382, 10.747], [1.874, 8.394, 9.959], [8.571, 9.499, 8.891], [10.389, 3.931, 8.74], [6.655, 7.549, 11.2], [8.255, 1.502, 9.327], [7.765, 5.837, 9.529], [2.71, 7.09, 9.386], [10.693, 8.771, 14.846], [9.216, 4.729, 6.097], [3.746, 9.859, 6.564], [6.428, 7.874, 8.424], [5.076, 3.48, 5.935], [2.205, 9.547, 6.023], [0.645, 10.102, 5.867], [0.906, 2.618, 6.198], [0.977, 9.071, 8.834], [0.717, 1.18, 5.395], [2.061, 1.165, 11.792], [3.995, 2.358, 6.464], [5.842, 6.102, 6.502], [2.51, 2.918, 6.072], [4.596, 0.791, 8.846], [4.332, 0.928, 10.404], [0.59, 2.769, 7.818], [10.373, 3.712, 5.521], [2.375, 10.12, 14.399], [10.183, 8.895, 5.172], [2.254, 8.317, 16.328], [7.037, 3.485, 10.595], [4.312, 7.183, 12.244], [10.305, 4.142, 21.672], [6.583, 9.947, 18.076], [8.556, 4.166, 18.229], [3.58, 3.071, 18.276], [1.556, 0.007, 21.965], [6.805, 7.915, 23.062], [3.301, 2.669, 23.064], [6.805, 9.389, 21.672], [6.55, 3.294, 18.747], [10.319, 1.614, 19.33], [6.804, 1.417, 21.479], [1.509, 0.148, 19.786], [10.41, 0.294, 17.699], [5.053, 1.372, 23.437], [1.554, 1.377, 23.437], [5.065, 0.751, 19.819], [6.945, 1.39, 19.262], [10.304, 2.671, 23.064], [3.306, 9.392, 21.678], [10.202, 6.897, 19.302], [6.801, 2.668, 23.064], [10.258, 8.29, 17.81], [1.555, 6.625, 23.438], [10.308, 7.92, 23.066], [4.911, 9.433, 17.172], [3.305, 1.419, 21.479], [8.623, 0.199, 19.733], [5.054, 0.005, 21.964], [5.052, 5.254, 21.957], [8.63, 9.611, 17.821], [6.808, 6.666, 21.475], [5.074, 5.481, 19.818], [8.55, 1.372, 23.435], [1.415, 9.442, 18.006], [6.909, 5.787, 17.719], [3.206, 1.422, 19.346], [8.555, 6.622, 23.431], [1.554, 5.258, 21.961], [6.689, 6.884, 19.377], [1.55, 3.819, 23.49], [10.23, 5.487, 17.967], [10.323, 3.036, 17.82], [1.537, 2.667, 19.589], [5.053, 3.813, 23.485], [1.553, 4.213, 18.161], [1.554, 5.51, 19.837], [10.31, 1.421, 21.48], [3.305, 7.918, 23.064], [1.728, 7.985, 19.319], [8.757, 7.006, 14.357], [4.924, 8.004, 19.003], [8.663, 2.718, 19.665], [8.553, 3.815, 23.486], [8.488, 5.564, 19.846], [10.307, 9.392, 21.677], [4.999, 7.739, 16.257], [8.303, 8.042, 19.19], [6.804, 4.139, 21.672], [3.363, 6.81, 19.466], [6.953, 1.93, 14.487], [5.056, 6.62, 23.431], [3.303, 6.669, 21.477], [10.315, 6.671, 21.478], [5.618, 2.743, 16.422], [8.553, 5.254, 21.96], [3.32, 5.626, 17.897], [3.301, 4.141, 21.675], [8.554, 0.004, 21.964], [5.057, 9.062, 23.489], [8.553, 9.064, 23.49], [1.557, 9.067, 23.494], [5.124, 4.295, 17.771], [8.194, 8.826, 16.006], [7.842, 1.32, 17.182], [8.977, 5.6, 12.425], [2.766, 9.325, 10.903], [6.752, 6.744, 15.446], [8.736, 9.683, 13.548], [4.825, -0.055, 15.416], [1.478, 3.149, 12.792], [5.16, 3.614, 14.329], [3.09, 6.104, 15.796], [5.069, 5.113, 15.888], [6.909, 0.09, 12.979], [3.628, 2.071, 14.262], [10.218, 10.415, 11.638], [1.762, 4.41, 16.207], [10.472, 2.479, 15.488]]}, "run_times": ["melt and quench of 2 cells with the learned potential PET-MAD, 64 runs (160 atoms): 2,143 to 5,660 s each on 4 vCPUs (AMD EPYC, Intel Xeon).", "r²SCAN relaxation, 124 runs (160 atoms): 97 to 1,588 s each on 16 vCPUs (AMD EPYC, Intel Xeon).", "HSE06 single point, 4 runs (160 atoms): 531 to 1,010 s each on 16 vCPUs (AMD EPYC, Intel Xeon)."]}